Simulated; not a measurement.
{"formula": "Sm3Ga", "space_group": "Pm-3m", "property": "electric field gradients and quadrupole couplings", "method": {"name": "r²SCAN", "program": "our DFT code", "known_error": "In our tests on 74 crystals, 83 quadrupole couplings of various elements lay typically 10% from the measured ones, and within 25% four times in five, though small ones can be far off."}, "notes": ["The gradients are for atoms at rest. Vzz is the tensor's principal value of largest size.", "In our tests on five metals of lanthanides with 4f in the core, each relaxed in both codes, our DFT code's and VASP's gradients at atoms other than the lanthanide and Pt differed by up to a quarter, and small ones and their asymmetries by more.", "The remaining notes are on the crystal's structure and ground state.", "A real form can lie above another if it is made at high pressure or temperature. DFT can also misrank two forms, as r²SCAN puts rutile above anatase, and hcp Co above bcc.", "Sm is calculated as trivalent, with its 4f electrons held in the core, so their moment and levels are left out. Its PAW file is pslibrary's, regenerated with an added f projector that was set by agreement with VASP."], "structure": {"cell": {"a": 4.78}, "sites": [["Sm", "3c", 0, 0.5, 0.5], ["Ga", "1a", 0, 0, 0]], "relaxed_in": "r²SCAN", "starting_structure": "a calculated one from the Materials Project"}, "values": {"sites": {"Sm": {"Vzz_1e21_V_per_m2": null}, "Ga": {"Vzz_1e21_V_per_m2": 0.0}}}, "ground_state": {"method": "r²SCAN", "program": "our DFT code", "energy_above_hull_meV_per_atom": 81, "magnetic_order_without_4f_moments": "none"}, "notes_on_the_results": {"notes": ["In 10²¹ V/m², Vzz comes out as +15.3 (asymmetry 0.00) at Sm. That isn't given as a value, since the 4f electrons are frozen as a round shell, which leaves out their own gradient.", "The remaining notes are on the crystal's structure and ground state.", "Another structure of this formula, one from Alexandria in space group Immm, lies 31 meV per atom below the crystal."]}, "run_times": {"this_property": ["Our DFT code, r²SCAN single point with electric field gradients, 2 runs (4 atoms): 11 s (3,456 k-points) and 21 s (9,826 k-points) on 4 vCPUs (AMD EPYC)."]}}